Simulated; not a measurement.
{"formula": "Zn2OS", "space_group": "I-42d", "property": "self-trapping of a carrier as a small polaron", "of": {"carrier": "electron"}, "method": {"name": "r²SCAN supercell at one k-point, searched from several distortions in PBEsol, with the carrier's self-interaction avoided by taking its energy from an orbital of the distorted, neutral cell and its forces from a run with a twentieth of it", "program": "VASP 6.6.1, with our DFT code for the permittivities", "known_error": "In 34 cases in oxides and halides, of which only three were free holes, it agreed with measurement on whether a carrier traps itself."}, "notes": ["A starting distortion around a single atom was calculated for Zn, and for no other element.", "The remaining notes are on the crystal's structure and ground state.", "The gap of an oxide of Zn, Cd, In or tetravalent Sn in r²SCAN is often half the real one."], "structure": {"cell": {"a": 4.958, "c": 9.901}, "sites": [["Zn", "8d", 0.1943, 0.25, 0.125], ["O", "4a", 0, 0, 0], ["S", "4b", 0, 0, 0.5]], "relaxed_in": "r²SCAN", "starting_structure": "a calculated one from the Open Quantum Materials Database"}, "values": {"trapping_energy_eV": 0.0}, "ground_state": {"method": "r²SCAN", "program": "our DFT code", "energy_above_hull_meV_per_atom": 65, "magnetic_order": "none"}, "notes_on_the_results": {"notes": ["The supercell has 64 atoms, and its images lie 9.9 Å apart. In that cell, at one mean-value k-point, away from Γ, VASP relaxed two starting distortions with PBEsol, in which none bound the electron, and then the likeliest of them with r²SCAN. In r²SCAN, at that k-point, the undistorted cell's lowest empty orbital is 48% on Zn, 30% on S and 22% on O, counting only what lies within spheres about the atoms, which would miss much of it if it is s-like.", "No self-trapped electron was found. From the likeliest starting structure it spread too far to count as localised in both functionals, even when the forces that it exerts on the atoms were artificially increased. So the trapping energy is given as 0. A large polaron, wider than the cell, isn't ruled out."]}, "run_times": {"this_property": ["Our DFT code, r²SCAN single point (8 atoms, 75 k-points): 6 s on 4 vCPUs (Intel Xeon).", "Our DFT code, r²SCAN DFPT Γ-point phonons, permittivity and Born charges with their ground state (8 atoms, 128 k-points, 432-point k-mesh for the density and further k-points of its own for the field's response): 28 s on 16 vCPUs (AMD EPYC)."]}}